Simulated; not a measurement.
{"formula": "Y8ZnAs3Te4", "space_group": "R-3m", "property": "Bader charges", "method": {"name": "r²SCAN+rVV10, with Bader's analysis of the density", "program": "our DFT code", "known_error": "In our tests on over 100 crystals, our DFT code's and VASP's mean charges of an element differed by 0.01 e in the median, and by about 0.3 e at most, in perchlorates, where our DFT code's match a calculation with all the electrons."}, "notes": ["Sites are numbered by element in the order of the structure's list, and are given only where an element's atoms differ by 0.05 e or more.", "A Bader charge is not an oxidation state: in a salt it's usually smaller, and in an alloy it also counts how the atoms share the space.", "Our own script averages the atoms' charges, and gives any maximum of the density on a bond between two like atoms of a non-metal or metalloid to those atoms.", "Electrons between the atoms, as in an electride, count as an atom's unless the density has a maximum there.", "The values leave out spin–orbit coupling."], "values": {"mean_charges_e": {"Y": 1.71, "Zn": -2.01, "As": -1.97, "Te": -1.44}, "charges_of_unlike_sites_e": {"Y1": 1.78, "Y2": 1.69, "Te1": -1.4, "Te2": -1.45}, "mean_basin_volumes_Å3": {"Y": 16.6, "Zn": 33.2, "As": 34.3, "Te": 40.0}}, "structure": {"cell": {"a": 8.398, "c": 21.068}, "sites": [["Y", "6c", 0, 0, 0.2609], ["Y", "18h", 0.1649, 0.8351, 0.0738], ["Zn", "3a", 0, 0, 0], ["As", "9e", 0.5, 0, 0], ["Te", "3b", 0, 0, 0.5], ["Te", "9d", 0.5, 0, 0.5]], "relaxed_in": "r²SCAN+rVV10", "starting_structure": "a calculated one from the Alexandria database"}, "ground_state": {"method": "r²SCAN+rVV10", "program": "our DFT code", "energy_above_hull_meV_per_atom": 29, "magnetic_order": "none"}, "run_times": {"this_property": ["Our DFT code, r²SCAN+rVV10 single point with Bader charges (16 atoms, 8×8×8 k-mesh): 27 s on 16 vCPUs (AMD EPYC)."]}}